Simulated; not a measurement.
{"formula": "Ca2Au3ZnSi4", "space_group": "P-4m2", "property": "Bader charges", "method": {"name": "r²SCAN, with Bader's analysis of the density", "program": "our DFT code", "known_error": "In our tests on over 100 crystals, our DFT code's and VASP's mean charges of an element differed by 0.01 e in the median, and by about 0.3 e at most, in perchlorates, where our DFT code's match a calculation with all the electrons."}, "notes": ["Sites are numbered by element in the order of the structure's list, and are given only where an element's atoms differ by 0.05 e or more.", "A Bader charge is not an oxidation state: in a salt it's usually smaller, and in an alloy it also counts how the atoms share the space.", "Our own script averages the atoms' charges, and gives any maximum of the density on a bond between two like atoms of a non-metal or metalloid to those atoms.", "Electrons between the atoms, as in an electride, count as an atom's unless the density has a maximum there.", "The values leave out spin–orbit coupling."], "values": {"mean_charges_e": {"Ca": 1.44, "Au": -1.31, "Zn": 0.21, "Si": 0.21}, "charges_of_unlike_sites_e": {"Au1": -1.09, "Au2": -1.42, "Si1": 0.48, "Si2": 0.47, "Si3": -0.05}, "mean_basin_volumes_Å3": {"Ca": 13.5, "Au": 25.4, "Zn": 14.6, "Si": 16.9}}, "structure": {"cell": {"a": 4.135, "c": 10.843}, "sites": [["Ca", "2g", 0, 0.5, 0.2425], ["Au", "1a", 0, 0, 0], ["Au", "2g", 0, 0.5, 0.6373], ["Zn", "1b", 0.5, 0.5, 0], ["Si", "1c", 0.5, 0.5, 0.5], ["Si", "1d", 0, 0, 0.5], ["Si", "2g", 0, 0.5, 0.8626]], "relaxed_in": "r²SCAN", "starting_structure": "a calculated one from the Alexandria database"}, "ground_state": {"method": "r²SCAN", "program": "our DFT code", "energy_above_hull_meV_per_atom": 36, "magnetic_order": "none"}, "run_times": {"this_property": ["Our DFT code, r²SCAN single point with Bader charges (10 atoms, 486 k-points): 38 s on 4 vCPUs (AMD EPYC)."]}}